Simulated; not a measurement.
{"formula": "Mg2AuAs", "space_group": "Amm2", "property": "relaxed structure and formation energy", "method": {"name": "r²SCAN", "program": "dft", "known_error": "On compounds other than oxides and halides in our tests, it missed measured formation enthalpies by 0.06 eV per atom and volumes by 1.6% on average. Its competing phases and elements may have used any of our builds. Put on one zero, their energies agreed within 0.13 meV per atom in nine of ten, but about one magnetic run in fifty ended in another state."}, "notes": ["A learned potential took the relaxation's first steps, and DFT finished it. No distortion of lower symmetry was looked for, except any that an order of spins or orbitals brings, so the crystal may be unstable against one.", "The values with spin–orbit coupling rest on a further run, with no atom moved. All the others leave it out.", "The hull is built from a list of measured and predicted phases of these elements, in the same method. Most of those were relaxed by a learned potential and then loosely by DFT, which in a few left the potential's cell as it was.", "In our tests the cohesive energies of 22 transition metals missed by 0.4 eV per atom on average, and a compound carries its elements' errors in proportion.", "The states at the Fermi level are averaged over about 0.1 eV.", "A label such as Mg1 counts that element's sites, in the structure's order.", "The formation energy is relative to hcp Mg, fcc Au and black As (not its usual form)."], "structure": {"cell": {"a": 4.098, "b": 3.804, "c": 9.904}, "sites": [["Mg", "2a", 0, 0, 0], ["Mg", "2b", 0.5, 0, 0.2838], ["Au", "2a", 0, 0, 0.731], ["As", "2b", 0.5, 0, 0.5573]], "relaxed_in": "r²SCAN", "before_relaxation": {"source": "a calculated one from the Alexandria database", "space_group": "Amm2", "cell": {"a": 4.189, "b": 3.726, "c": 10.091}, "sites": [["Mg", "2a", 0, 0, 0], ["Mg", "2b", 0.5, 0, 0.2861], ["Au", "2a", 0, 0, 0.7332], ["As", "2b", 0.5, 0, 0.5574]]}}, "values": {"formation_energy_eV_per_atom": -0.534, "energy_above_hull_meV_per_atom": 141, "cohesive_energy_eV_per_atom": 2.96, "band_gap_eV": 0.0, "states_at_fermi_level_per_eV_per_atom": 0.26, "unenhanced_sommerfeld_coefficient_mJ_per_K2_per_mol_of_atoms": 0.61, "density_g_per_cm3": 6.89, "volume_Å3_per_atom": 19.3, "magnetic_order": "none", "formation_energy_with_spin_orbit_eV_per_atom": -0.541, "band_gap_with_spin_orbit_eV": 0.0, "states_at_fermi_level_with_spin_orbit_per_eV_per_atom": 0.26, "dimensions_of_bonding": 3, "is_polar": true, "nearest_neighbours_Å": {"Mg–Au": 2.66, "Au–As": 2.67, "Mg–As": 2.71}, "neighbours": {"Mg1": "3 Au (1 at 2.66 and 2 at 2.97 Å) and 4 As at 2.85 Å", "Mg2": "3 As (1 at 2.71 and 2 at 2.94 Å) and 4 Au at 2.84 Å", "Au": "7 Mg (1 at 2.66, 4 at 2.84 and 2 at 2.97 Å) and 2 As at 2.67 Å", "As": "2 Au at 2.67 Å and 7 Mg (1 at 2.71, 4 at 2.85 and 2 at 2.94 Å)"}, "shortest_distances_of_other_pairs_Å": {"Mg–Mg": 3.48, "Au–Au": 3.8}, "lowest_mixture_of_other_formulas": [{"formula": "Mg3As2", "space_group": "Ia-3", "share_of_atoms": 0.625, "formation_energy_eV_per_atom": -0.794, "structure_is_from": "the Materials Project"}, {"formula": "Mg2Au3", "space_group": "I4/mmm", "share_of_atoms": 0.208, "formation_energy_eV_per_atom": -0.533, "structure_is_from": "Alexandria"}, {"formula": "MgAu3", "space_group": "Cmcm", "share_of_atoms": 0.167, "formation_energy_eV_per_atom": -0.408, "structure_is_from": "the Materials Project"}], "energy_above_that_mixture_meV_per_atom": 141}, "notes_on_the_results": {"notes": ["Through its 4 As, Mg1 shares edges with 6 Mg, and corners with 12 Mg (Mg–As–Mg 79 to 157°). Through its 3 As, Mg2 shares edges with 2 Mg, and corners with 14 Mg (Mg–As–Mg 79 to 140°). That count leaves out Au.", "Another structure of this formula, one built by analogy in space group Fm-3m, lies 88 meV per atom above the crystal.", "No moments survive from a start with parallel spins."]}, "run_times": {"relaxation_and_ground_state": ["The learned potential PET-MAD, first guess at the structure, which DFT may not use (4 atoms): 13 s on 4 vCPUs (Intel Xeon).", "r²SCAN single point, 3 runs (4 atoms): from 7 s (420 k-points, light settings) to 19 s (120 k-points, spin-polarised) on 4 vCPUs (Intel Xeon), summing to 36 s.", "r²SCAN relaxation (4 atoms, 480 k-points, 5 steps): 26 s on 4 vCPUs (Intel Xeon).", "r²SCAN relaxation (4 atoms, 2,880 k-points, 5 steps): 28 s on 16 vCPUs (Intel Xeon).", "r²SCAN single point with band energies (4 atoms, 560 k-points, bands at 462 k-points): 23 s on 4 vCPUs (Intel Xeon).", "r²SCAN single point with density of states (4 atoms, 1,944 k-points): 39 s on 4 vCPUs (Intel Xeon).", "r²SCAN+SOC single point with density of states (4 atoms, 1,944 k-points): 67 s on 16 vCPUs (Intel Xeon).", "Together these used 34 vCPU-minutes."]}}